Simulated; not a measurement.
{"material": "MgY on BeTe(001)", "family": "metallic compounds on III–V and II–VI semiconductors", "design": {"semiconductor": "BeTe", "face": "(001)", "contact": "MgY"}, "name": "MgY on BeTe(001)", "semiconductor": "BeTe", "semiconductor_face": "(001)", "contact": "MgY", "contact_structure": "relaxed from COD 1539461", "contact_space_group": "Pm-3m", "spin": "none, so any magnetic order is left out", "terminating_element": null, "segregated_element": null, "method": "Periodic cells of alternating semiconductor and contact, each with two interfaces and its own orientation of the contact, which takes the strain. The learned potential PET-MAD chose each cell's endings and arrangement. Our DFT code then relaxed all but the semiconductor's middle in r²SCAN (PAW, 480 eV). A barrier joins r²SCAN's Fermi level to the bulk's HSE06 band edges through the electrostatic potential in that middle, with spin–orbit coupling in the valence edge. It and the interface energy are means of the cell's two interfaces. The interface energy is against the bulk semiconductor and the strained contact, whose strain energy is the learned potential's, at the chemical potentials given, which are in the middle of any range that is left free, and against the pure element for any added atoms. That with no reservoir has each cell at the potentials that favour it least, of those that the two crystals allow. A relaxation has settled once its forces are under 0.12 eV/Å and the next step promises under 0.03 eV, or once they are under 0.35 eV/Å and two steps have gained under 0.03 eV.", "check_against_measurements": {"summary": "This method failed its comparison with measurements on such contacts. Against 47 published barriers of cleanly laid contacts on III–V crystals, nearly all pure metals and two on an antimony-covered face, it was 0.30 eV off (root mean square), and 0.19 eV too low on average. The difference between two contacts on one crystal was 0.22 eV off, which is worse than the 0.17 eV of predicting none, though the difference between two semiconductors under one metal did beat that. These compounds, the ordered alloys and interface energies are unchecked. So these values are this method's, and aren't known to be a real contact's.", "properties": {}}, "notes": ["every interface is clean and at 0 K; the search lets the outer 3 to 4 Å of each crystal mix, which for a reactive metal can take up most or all of the contact, as that may be only 11 Å thick", "the search is short and can miss the lowest arrangement, and the barriers have no image lowering or band bending", "the k-mesh is shifted to leave out the zone's centre, so states at a band's very edge aren't sampled; a negative barrier means that the Fermi level lies in the band, and its size is rough", "VASP supplied the band edges' small steps from the k-mesh to the true extrema, and the spin–orbit shift", "the comparison with measurements above has no II–VI crystal; in a separate one, electron barriers on ZnS, ZnTe and CdTe were nearly 0.4 eV too low"], "caution": "Some of these results are doubtful; see the notes after them.", "electron_barrier_eV": 0.79, "hole_barrier_eV": 1.62, "hse06_band_gap_eV": 2.41, "interface_energy_J_per_m2": -1.29, "interface_energy_with_no_reservoir_J_per_m2": -0.79, "values_are": "means over the cells", "cells_without_a_result": 0, "barrier_standard_error_eV": 0.08, "barrier_standard_error_is": "from the 0.14 eV by which such a contact's cells usually scatter", "chemical_potentials_against_the_elements_eV": {"Be": -0.47, "Te": -0.47, "Mg": -0.13, "Y": -0.13}, "cells": [{"contact_face": "(100)", "contact_strains_percent": [4.9, 4.9], "area_angstrom2": 64.1, "formula": "Be32Mg16Te40Y18", "electron_barrier_eV": 0.75, "hole_barrier_eV": 1.66, "interface_energy_J_per_m2": -1.31, "k_mesh": [4, 4, 1], "largest_force_eV_per_angstrom": 0.074, "relaxation_settled": true, "thickest_mixed_layer_angstrom": 2.7, "contact_atoms": 34, "contact_atoms_over_3.6_angstrom_from_the_semiconductors": 12, "structure_from_the_learned_potential": {"lattice_angstrom": [[8.005, 0.0, 0.0], [0.0, 8.005, 0.0], [2.545, 1.437, 41.3]], "species": ["Mg", "Mg", "Te", "Te", "Mg", "Mg", "Y", "Y", "Y", "Te", "Te", "Te", "Te", "Be", "Be", "Be", "Be", "Te", "Te", "Te", "Te", "Be", "Be", "Be", "Be", "Te", "Te", "Te", "Te", "Be", "Be", "Be", "Be", "Te", "Te", "Te", "Te", "Be", "Be", "Be", "Be", "Te", "Te", "Te", "Te", "Be", "Be", "Be", "Be", "Te", "Te", "Te", "Te", "Be", "Be", "Be", "Be", "Te", "Te", "Te", "Te", "Be", "Be", "Be", "Be", "Te", "Te", "Te", "Te", "Be", "Be", "Be", "Be", "Te", "Te", "Te", "Te", "Y", "Y", "Y", "Mg", "Mg", "Te", "Te", "Mg", "Mg", "Y", "Y", "Y", "Y", "Mg", "Mg", "Mg", "Mg", "Y", "Y", "Y", "Y", "Mg", "Mg", "Mg", "Mg", "Y", "Y", "Y", "Y"], "cartesian_positions_angstrom": [[1.241, 1.547, -15.519], [1.262, 6.436, -15.524], [5.989, 2.07, -15.341], [5.98, 5.912, -15.298], [3.424, 2.506, -14.016], [3.42, 5.458, -13.997], [0.104, 3.999, -13.715], [6.022, 0.0, -12.958], [1.974, 8.0, -12.56], [4.056, 2.013, -11.336], [4.054, 5.995, -11.33], [7.964, 5.973, -11.385], [7.962, 2.028, -11.386], [6.021, 6.036, -9.847], [6.02, 1.969, -9.847], [2.013, 1.976, -9.903], [2.011, 6.029, -9.898], [6.012, 4.001, -8.503], [2.0, 4.001, -8.538], [6.014, 8.004, -8.457], [1.996, 0.0, -8.496], [8.01, 4.002, -7.074], [4.002, 4.003, -7.082], [8.009, 0.001, -7.038], [4.002, 0.001, -7.05], [3.999, 5.995, -5.679], [3.999, 2.008, -5.679], [0.006, 5.996, -5.672], [0.006, 2.007, -5.671], [6.004, 2.001, -4.245], [6.004, 6.004, -4.245], [2.001, 2.001, -4.245], [2.001, 6.004, -4.245], [6.004, 4.002, -2.83], [6.004, 8.005, -2.83], [2.001, 4.002, -2.83], [2.001, 8.005, -2.83], [0.0, 0.0, -1.415], [0.0, 4.002, -1.415], [4.002, 0.0, -1.415], [4.002, 4.002, -1.415], [0.0, 2.001, 0.0], [0.0, 6.004, 0.0], [4.002, 2.001, 0.0], [4.002, 6.004, 0.0], [2.001, 6.004, 1.415], [2.001, 2.001, 1.415], [6.004, 6.004, 1.415], [6.004, 2.001, 1.415], [2.001, 8.005, 2.83], [2.001, 4.002, 2.83], [6.004, 8.005, 2.83], [6.004, 4.002, 2.83], [4.002, 4.002, 4.245], [4.002, 0.0, 4.245], [8.005, 4.002, 4.245], [8.005, 0.0, 4.245], [4.005, 5.997, 5.677], [4.005, 2.004, 5.669], [-0.005, 5.997, 5.677], [-0.004, 2.004, 5.669], [1.999, 6.0, 7.054], [2.0, 2.002, 7.041], [6.002, 6.0, 7.077], [6.002, 2.003, 7.066], [1.999, 3.99, 8.498], [2.0, 8.01, 8.458], [6.0, 8.009, 8.493], [6.002, 3.993, 8.53], [0.018, 4.009, 9.898], [3.979, 4.01, 9.898], [0.024, 8.024, 9.843], [3.971, 8.018, 9.848], [7.973, 1.953, 11.384], [4.03, 1.952, 11.382], [8.003, 6.055, 11.323], [4.019, 6.048, 11.33], [1.996, 3.967, 12.551], [2.002, 0.016, 12.956], [5.999, 2.097, 13.714], [7.452, 5.404, 13.983], [4.498, 5.419, 14.011], [4.075, -0.029, 15.337], [7.907, -0.049, 15.29], [0.437, 3.249, 15.515], [3.544, 3.224, 15.518], [1.988, 5.754, 16.578], [1.944, 1.231, 17.331], [5.986, 5.364, 16.814], [6.026, 1.577, 17.246], [4.163, 7.406, 18.972], [3.827, 3.558, 18.661], [-0.146, 7.275, 19.021], [0.154, 3.649, 18.743], [2.108, 5.525, 20.632], [2.022, 1.457, 20.651], [5.853, 5.283, 20.645], [6.081, 1.551, 20.665], [4.218, 7.584, 22.552], [4.121, 3.27, 22.636], [-0.174, 7.3, 22.278], [-0.029, 3.592, 22.329], [2.134, 5.463, 24.051], [1.799, 1.38, 23.964], [5.936, 5.423, 24.477], [6.309, 1.424, 24.711]]}, "structure_relaxed_in_r2scan": {"lattice_angstrom": [[8.005, 0.0, 0.0], [0.0, 8.005, 0.0], [2.53, 1.439, 41.371]], "species": ["Mg", "Mg", "Te", "Te", "Mg", "Mg", "Y", "Y", "Y", "Te", "Te", "Te", "Te", "Be", "Be", "Be", "Be", "Te", "Te", "Te", "Te", "Be", "Be", "Be", "Be", "Te", "Te", "Te", "Te", "Be", "Be", "Be", "Be", "Te", "Te", "Te", "Te", "Be", "Be", "Be", "Be", "Te", "Te", "Te", "Te", "Be", "Be", "Be", "Be", "Te", "Te", "Te", "Te", "Be", "Be", "Be", "Be", "Te", "Te", "Te", "Te", "Be", "Be", "Be", "Be", "Te", "Te", "Te", "Te", "Be", "Be", "Be", "Be", "Te", "Te", "Te", "Te", "Y", "Y", "Y", "Mg", "Mg", "Te", "Te", "Mg", "Mg", "Y", "Y", "Y", "Y", "Mg", "Mg", "Mg", "Mg", "Y", "Y", "Y", "Y", "Mg", "Mg", "Mg", "Mg", "Y", "Y", "Y", "Y"], "cartesian_positions_angstrom": [[1.215, 1.602, -15.534], [1.25, 6.384, -15.533], [6.017, 2.092, -15.364], [6.01, 5.889, -15.308], [3.445, 2.513, -14.033], [3.436, 5.445, -14.003], [0.116, 4.0, -13.674], [6.009, 0.009, -13.079], [1.979, 8.0, -12.691], [4.045, 2.011, -11.341], [4.051, 6.01, -11.333], [7.962, 6.006, -11.371], [7.961, 2.0, -11.369], [6.02, 6.039, -9.87], [6.016, 1.969, -9.874], [2.005, 1.969, -9.936], [2.005, 6.04, -9.936], [6.006, 4.004, -8.492], [1.994, 4.005, -8.54], [6.01, 8.008, -8.437], [1.994, 0.002, -8.47], [8.01, 4.003, -7.092], [3.994, 4.003, -7.099], [8.01, 0.002, -7.047], [3.998, 0.001, -7.057], [3.998, 5.998, -5.66], [3.998, 2.009, -5.66], [0.004, 5.998, -5.654], [0.004, 2.01, -5.653], [6.004, 2.001, -4.245], [6.004, 6.004, -4.245], [2.001, 2.001, -4.245], [2.001, 6.004, -4.245], [6.004, 4.002, -2.83], [6.004, 8.005, -2.83], [2.001, 4.002, -2.83], [2.001, 8.005, -2.83], [0.0, 0.0, -1.415], [0.0, 4.002, -1.415], [4.002, 0.0, -1.415], [4.002, 4.002, -1.415], [0.0, 2.001, 0.0], [0.0, 6.004, 0.0], [4.002, 2.001, 0.0], [4.002, 6.004, 0.0], [2.001, 6.004, 1.415], [2.001, 2.001, 1.415], [6.004, 6.004, 1.415], [6.004, 2.001, 1.415], [2.001, 8.005, 2.83], [2.001, 4.002, 2.83], [6.004, 8.005, 2.83], [6.004, 4.002, 2.83], [4.002, 4.002, 4.245], [4.002, 0.0, 4.245], [8.005, 4.002, 4.245], [8.005, 0.0, 4.245], [4.009, 5.998, 5.657], [4.01, 2.005, 5.65], [-0.007, 5.998, 5.657], [-0.006, 2.004, 5.651], [2.001, 5.997, 7.053], [2.002, 2.005, 7.042], [6.003, 5.993, 7.093], [6.004, 2.004, 7.085], [2.002, 3.992, 8.464], [2.002, 8.009, 8.429], [6.003, 8.005, 8.482], [6.004, 3.992, 8.531], [0.034, 4.003, 9.925], [3.971, 4.003, 9.925], [0.033, 8.019, 9.857], [3.97, 8.013, 9.862], [8.005, 1.953, 11.356], [4.001, 1.952, 11.355], [8.01, 6.049, 11.316], [4.012, 6.042, 11.325], [1.995, 3.972, 12.667], [2.009, -0.0, 13.066], [6.001, 2.104, 13.658], [7.44, 5.417, 13.977], [4.507, 5.43, 14.012], [4.095, -0.008, 15.342], [7.884, -0.02, 15.284], [0.386, 3.231, 15.506], [3.597, 3.194, 15.507], [1.996, 5.759, 16.539], [1.938, 1.276, 17.286], [5.998, 5.34, 16.784], [6.022, 1.573, 17.235], [4.115, 7.394, 18.947], [3.842, 3.585, 18.673], [-0.11, 7.281, 19.0], [0.142, 3.661, 18.749], [2.09, 5.518, 20.669], [2.053, 1.493, 20.666], [5.875, 5.316, 20.664], [6.073, 1.528, 20.665], [4.218, 7.582, 22.586], [4.141, 3.286, 22.66], [-0.164, 7.334, 22.331], [-0.05, 3.554, 22.38], [2.126, 5.46, 24.106], [1.832, 1.377, 24.051], [5.902, 5.436, 24.553], [6.31, 1.435, 24.794]]}}, {"contact_face": "(100)", "contact_strains_percent": [-6.2, -6.2], "area_angstrom2": 64.1, "formula": "Be32Mg15Te40Y18", "electron_barrier_eV": 0.85, "hole_barrier_eV": 1.56, "interface_energy_J_per_m2": -1.28, "k_mesh": [4, 4, 1], "largest_force_eV_per_angstrom": 0.067, "relaxation_settled": true, "thickest_mixed_layer_angstrom": 2.3, "contact_atoms": 33, "contact_atoms_over_3.6_angstrom_from_the_semiconductors": 11, "structure_from_the_learned_potential": {"lattice_angstrom": [[8.005, 0.0, 0.0], [0.0, 8.005, 0.0], [0.203, 0.676, 40.719]], "species": ["Mg", "Mg", "Mg", "Mg", "Mg", "Te", "Te", "Y", "Y", "Y", "Y", "Te", "Te", "Te", "Te", "Be", "Be", "Be", "Be", "Te", "Te", "Te", "Te", "Be", "Be", "Be", "Be", "Te", "Te", "Te", "Te", "Be", "Be", "Be", "Be", "Te", "Te", "Te", "Te", "Be", "Be", "Be", "Be", "Te", "Te", "Te", "Te", "Be", "Be", "Be", "Be", "Te", "Te", "Te", "Te", "Be", "Be", "Be", "Be", "Te", "Te", "Te", "Te", "Be", "Be", "Be", "Be", "Te", "Te", "Te", "Te", "Be", "Be", "Be", "Be", "Te", "Te", "Te", "Te", "Y", "Y", "Y", "Y", "Te", "Te", "Mg", "Mg", "Mg", "Mg", "Mg", "Y", "Y", "Y", "Y", "Y", "Mg", "Mg", "Mg", "Mg", "Mg", "Y", "Y", "Y", "Y", "Y"], "cartesian_positions_angstrom": [[5.486, 3.792, -16.422], [3.706, 6.897, -16.004], [2.112, 2.287, -15.953], [1.089, 5.482, -15.907], [7.583, 0.516, -15.757], [4.838, 1.526, -14.784], [6.198, 5.902, -14.702], [7.734, 3.295, -13.865], [3.489, 4.25, -13.734], [1.995, 0.248, -13.111], [6.078, 0.012, -12.392], [0.13, 5.849, -11.552], [3.929, 6.094, -11.368], [3.94, 2.153, -11.347], [0.065, 1.986, -11.212], [6.09, 5.956, -9.999], [1.943, 6.036, -9.889], [5.969, 1.994, -9.85], [2.076, 1.994, -9.769], [6.014, 4.017, -8.528], [6.008, 7.954, -8.541], [2.006, 4.037, -8.472], [1.996, 7.988, -8.457], [4.008, 4.017, -7.069], [0.005, 4.017, -7.064], [4.001, 7.975, -7.065], [8.001, 0.004, -7.056], [4.013, 5.997, -5.662], [4.014, 1.994, -5.692], [-0.008, 6.009, -5.667], [-0.009, 2.007, -5.679], [6.004, 2.001, -4.245], [6.004, 6.004, -4.245], [2.001, 2.001, -4.245], [2.001, 6.004, -4.245], [6.004, 4.002, -2.83], [6.004, 8.005, -2.83], [2.001, 4.002, -2.83], [2.001, 8.005, -2.83], [0.0, 0.0, -1.415], [0.0, 4.002, -1.415], [4.002, 0.0, -1.415], [4.002, 4.002, -1.415], [0.0, 2.001, 0.0], [0.0, 6.004, 0.0], [4.002, 2.001, 0.0], [4.002, 6.004, 0.0], [2.001, 6.004, 1.415], [2.001, 2.001, 1.415], [6.004, 6.004, 1.415], [6.004, 2.001, 1.415], [2.001, 8.005, 2.83], [2.001, 4.002, 2.83], [6.004, 8.005, 2.83], [6.004, 4.002, 2.83], [4.002, 4.002, 4.245], [4.002, 0.0, 4.245], [8.005, 4.002, 4.245], [8.005, 0.0, 4.245], [3.994, 5.992, 5.692], [4.008, 2.01, 5.678], [-0.007, 5.993, 5.66], [0.006, 2.009, 5.666], [2.003, 2.009, 7.058], [1.968, 6.006, 7.066], [6.016, 1.998, 7.064], [6.016, 5.999, 7.069], [1.981, 0.008, 8.454], [6.036, 8.002, 8.469], [1.948, 3.999, 8.54], [6.02, 3.993, 8.525], [3.99, 7.93, 9.77], [3.994, 4.036, 9.844], [0.027, 0.061, 9.89], [7.954, 3.916, 10.004], [3.981, 1.935, 11.21], [4.155, 6.057, 11.338], [0.092, 6.082, 11.367], [7.845, 1.87, 11.558], [2.007, 3.927, 12.391], [2.256, -0.002, 13.111], [6.241, 6.527, 13.73], [5.283, 2.295, 13.865], [7.892, 3.828, 14.702], [3.511, 5.194, 14.783], [2.505, 2.437, 15.742], [7.474, 0.942, 15.913], [4.29, 7.925, 15.945], [0.885, 6.327, 16.001], [5.775, 4.533, 16.42], [6.582, 6.938, 18.345], [3.325, 5.277, 18.145], [0.202, 3.58, 18.145], [4.95, 2.034, 18.291], [1.802, 0.453, 18.308], [0.938, 6.012, 20.328], [5.78, 4.456, 20.354], [2.59, 2.886, 20.342], [7.341, 1.298, 20.38], [4.217, 7.653, 20.382], [6.648, 6.893, 22.564], [3.297, 5.272, 22.362], [0.196, 3.645, 22.434], [4.953, 2.013, 22.579], [1.765, 0.481, 22.409]]}, "structure_relaxed_in_r2scan": {"lattice_angstrom": [[8.005, 0.0, 0.0], [0.0, 8.005, 0.0], [0.207, 0.691, 40.8]], "species": ["Mg", "Mg", "Mg", "Mg", "Mg", "Te", "Te", "Y", "Y", "Y", "Y", "Te", "Te", "Te", "Te", "Be", "Be", "Be", "Be", "Te", "Te", "Te", "Te", "Be", "Be", "Be", "Be", "Te", "Te", "Te", "Te", "Be", "Be", "Be", "Be", "Te", "Te", "Te", "Te", "Be", "Be", "Be", "Be", "Te", "Te", "Te", "Te", "Be", "Be", "Be", "Be", "Te", "Te", "Te", "Te", "Be", "Be", "Be", "Be", "Te", "Te", "Te", "Te", "Be", "Be", "Be", "Be", "Te", "Te", "Te", "Te", "Be", "Be", "Be", "Be", "Te", "Te", "Te", "Te", "Y", "Y", "Y", "Y", "Te", "Te", "Mg", "Mg", "Mg", "Mg", "Mg", "Y", "Y", "Y", "Y", "Y", "Mg", "Mg", "Mg", "Mg", "Mg", "Y", "Y", "Y", "Y", "Y"], "cartesian_positions_angstrom": [[5.408, 3.79, -16.457], [3.723, 6.848, -16.052], [2.139, 2.334, -16.008], [1.111, 5.463, -15.896], [7.598, 0.505, -15.779], [4.809, 1.487, -14.834], [6.199, 5.857, -14.738], [7.743, 3.269, -13.93], [3.464, 4.198, -13.729], [2.046, 0.277, -13.237], [6.1, 0.048, -12.485], [0.09, 5.887, -11.506], [3.937, 6.117, -11.373], [3.953, 2.13, -11.331], [0.067, 1.969, -11.227], [6.068, 5.978, -9.994], [1.951, 6.046, -9.916], [5.979, 1.997, -9.868], [2.053, 1.999, -9.79], [6.01, 4.02, -8.515], [5.999, 7.974, -8.493], [2.007, 4.043, -8.467], [1.996, 7.996, -8.438], [4.01, 4.017, -7.08], [0.001, 4.017, -7.079], [4.007, 7.983, -7.061], [7.993, 0.004, -7.061], [4.008, 5.998, -5.642], [4.009, 2.002, -5.666], [-0.006, 6.008, -5.649], [-0.006, 2.011, -5.658], [6.004, 2.001, -4.245], [6.004, 6.004, -4.245], [2.001, 2.001, -4.245], [2.001, 6.004, -4.245], [6.004, 4.002, -2.83], [6.004, 8.005, -2.83], [2.001, 4.002, -2.83], [2.001, 8.005, -2.83], [0.0, 0.0, -1.415], [0.0, 4.002, -1.415], [4.002, 0.0, -1.415], [4.002, 4.002, -1.415], [0.0, 2.001, 0.0], [0.0, 6.004, 0.0], [4.002, 2.001, 0.0], [4.002, 6.004, 0.0], [2.001, 6.004, 1.415], [2.001, 2.001, 1.415], [6.004, 6.004, 1.415], [6.004, 2.001, 1.415], [2.001, 8.005, 2.83], [2.001, 4.002, 2.83], [6.004, 8.005, 2.83], [6.004, 4.002, 2.83], [4.002, 4.002, 4.245], [4.002, 0.0, 4.245], [8.005, 4.002, 4.245], [8.005, 0.0, 4.245], [4.002, 5.998, 5.665], [4.011, 2.008, 5.657], [-0.006, 5.998, 5.64], [0.004, 2.007, 5.648], [2.005, 2.015, 7.059], [1.978, 6.001, 7.06], [6.017, 2.002, 7.075], [6.018, 5.997, 7.076], [1.99, 0.008, 8.435], [6.043, 8.001, 8.461], [1.969, 4.009, 8.49], [6.022, 3.997, 8.509], [3.999, 7.955, 9.782], [4.0, 4.029, 9.86], [0.04, 0.055, 9.912], [7.979, 3.941, 9.99], [3.969, 1.936, 11.218], [4.131, 6.055, 11.32], [0.11, 6.074, 11.365], [7.883, 1.915, 11.502], [2.046, 3.912, 12.466], [2.27, -0.039, 13.222], [6.197, 6.547, 13.721], [5.268, 2.276, 13.918], [7.856, 3.818, 14.72], [3.483, 5.204, 14.814], [2.509, 2.422, 15.764], [7.466, 0.905, 15.869], [4.326, 7.888, 15.982], [0.844, 6.294, 16.02], [5.783, 4.604, 16.436], [6.57, 6.948, 18.416], [3.317, 5.292, 18.124], [0.198, 3.518, 18.104], [4.937, 2.066, 18.319], [1.796, 0.436, 18.34], [0.921, 5.968, 20.334], [5.796, 4.459, 20.375], [2.564, 2.891, 20.362], [7.309, 1.31, 20.422], [4.23, 7.676, 20.406], [6.695, 6.892, 22.647], [3.311, 5.278, 22.319], [0.177, 3.65, 22.469], [4.927, 2.008, 22.653], [1.75, 0.474, 22.424]]}}, {"contact_face": "(210)", "contact_strains_percent": [4.9, -6.2], "area_angstrom2": 64.1, "formula": "Be32Mg14Te40Y16", "electron_barrier_eV": 0.76, "hole_barrier_eV": 1.64, "interface_energy_J_per_m2": -1.27, "k_mesh": [4, 4, 1], "largest_force_eV_per_angstrom": 0.086, "relaxation_settled": true, "thickest_mixed_layer_angstrom": 2.9, "contact_atoms": 30, "contact_atoms_over_3.6_angstrom_from_the_semiconductors": 8, "structure_from_the_learned_potential": {"lattice_angstrom": [[8.005, 0.0, 0.0], [0.0, 8.005, 0.0], [3.55, 0.152, 39.045]], "species": ["Mg", "Mg", "Y", "Te", "Y", "Te", "Mg", "Mg", "Y", "Y", "Te", "Te", "Te", "Te", "Be", "Be", "Be", "Be", "Te", "Te", "Te", "Te", "Be", "Be", "Be", "Be", "Te", "Te", "Te", "Te", "Be", "Be", "Be", "Be", "Te", "Te", "Te", "Te", "Be", "Be", "Be", "Be", "Te", "Te", "Te", "Te", "Be", "Be", "Be", "Be", "Te", "Te", "Te", "Te", "Be", "Be", "Be", "Be", "Te", "Te", "Te", "Te", "Be", "Be", "Be", "Be", "Te", "Te", "Te", "Te", "Be", "Be", "Be", "Be", "Te", "Te", "Te", "Te", "Y", "Y", "Mg", "Mg", "Te", "Y", "Te", "Y", "Mg", "Mg", "Y", "Y", "Mg", "Mg", "Y", "Y", "Mg", "Mg", "Y", "Y", "Mg", "Mg", "Y", "Y"], "cartesian_positions_angstrom": [[2.393, 7.832, -16.42], [6.017, 7.656, -16.036], [8.027, 2.047, -14.88], [2.303, 4.079, -14.963], [4.321, 1.926, -14.704], [0.445, 7.109, -14.445], [6.357, 4.867, -14.223], [3.835, 6.519, -14.191], [6.103, 7.907, -12.371], [1.992, 7.971, -11.974], [8.019, 2.19, -11.54], [4.08, 2.16, -11.507], [4.017, 5.81, -11.291], [7.948, 5.785, -11.193], [2.033, 2.104, -9.973], [6.028, 2.062, -9.965], [1.992, 5.937, -9.804], [6.003, 5.978, -9.769], [2.007, 0.047, -8.565], [6.005, 0.055, -8.543], [2.014, 3.969, -8.445], [5.992, 3.962, -8.443], [7.995, 0.024, -7.095], [4.014, 0.026, -7.093], [7.995, 3.988, -7.041], [4.011, 3.978, -7.024], [4.003, 6.019, -5.694], [3.999, 1.984, -5.656], [0.005, 6.019, -5.695], [0.004, 1.991, -5.666], [6.004, 2.001, -4.245], [6.004, 6.004, -4.245], [2.001, 2.001, -4.245], [2.001, 6.004, -4.245], [6.004, 4.002, -2.83], [6.004, 8.005, -2.83], [2.001, 4.002, -2.83], [2.001, 8.005, -2.83], [0.0, 0.0, -1.415], [0.0, 4.002, -1.415], [4.002, 0.0, -1.415], [4.002, 4.002, -1.415], [0.0, 2.001, 0.0], [0.0, 6.004, 0.0], [4.002, 2.001, 0.0], [4.002, 6.004, 0.0], [2.001, 6.004, 1.415], [2.001, 2.001, 1.415], [6.004, 6.004, 1.415], [6.004, 2.001, 1.415], [2.001, 8.005, 2.83], [2.001, 4.002, 2.83], [6.004, 8.005, 2.83], [6.004, 4.002, 2.83], [4.002, 4.002, 4.245], [4.002, 0.0, 4.245], [8.005, 4.002, 4.245], [8.005, 0.0, 4.245], [3.993, 5.998, 5.691], [3.997, 2.002, 5.671], [0.002, 5.997, 5.681], [0.009, 2.005, 5.657], [6.015, 1.988, 7.026], [1.994, 1.985, 7.063], [6.004, 6.015, 7.068], [1.99, 6.02, 7.098], [6.01, 3.972, 8.466], [6.017, 0.026, 8.466], [1.99, 3.977, 8.538], [1.982, 0.024, 8.513], [4.022, 0.031, 9.806], [4.058, 4.012, 9.876], [7.941, 3.969, 9.914], [7.977, 0.04, 9.882], [4.035, 6.101, 11.228], [7.96, 6.05, 11.325], [4.016, 1.907, 11.459], [7.933, 1.928, 11.484], [2.02, 4.004, 12.072], [5.925, 4.057, 12.473], [0.204, 5.363, 14.295], [5.732, 7.102, 14.333], [3.633, 4.823, 14.516], [7.757, 2.023, 14.773], [1.734, -0.172, 15.006], [3.998, 1.872, 14.952], [6.027, 4.266, 16.128], [1.69, 4.088, 16.496], [7.706, 6.806, 17.132], [3.842, 6.712, 17.042], [1.817, 1.303, 17.678], [5.799, 1.283, 17.65], [7.738, 3.586, 18.831], [3.874, 3.575, 18.878], [1.833, 5.987, 19.461], [5.78, 6.083, 19.671], [7.878, 0.481, 20.278], [3.736, 0.493, 20.247], [1.808, 2.787, 21.452], [5.798, 2.766, 21.434], [7.914, 5.26, 21.995], [3.756, 5.37, 22.083]]}, "structure_relaxed_in_r2scan": {"lattice_angstrom": [[8.005, 0.0, 0.0], [0.0, 8.005, 0.0], [3.579, 0.139, 39.042]], "species": ["Mg", "Mg", "Y", "Te", "Y", "Te", "Mg", "Mg", "Y", "Y", "Te", "Te", "Te", "Te", "Be", "Be", "Be", "Be", "Te", "Te", "Te", "Te", "Be", "Be", "Be", "Be", "Te", "Te", "Te", "Te", "Be", "Be", "Be", "Be", "Te", "Te", "Te", "Te", "Be", "Be", "Be", "Be", "Te", "Te", "Te", "Te", "Be", "Be", "Be", "Be", "Te", "Te", "Te", "Te", "Be", "Be", "Be", "Be", "Te", "Te", "Te", "Te", "Be", "Be", "Be", "Be", "Te", "Te", "Te", "Te", "Be", "Be", "Be", "Be", "Te", "Te", "Te", "Te", "Y", "Y", "Mg", "Mg", "Te", "Y", "Te", "Y", "Mg", "Mg", "Y", "Y", "Mg", "Mg", "Y", "Y", "Mg", "Mg", "Y", "Y", "Mg", "Mg", "Y", "Y"], "cartesian_positions_angstrom": [[2.324, 7.836, -16.403], [6.006, 7.651, -16.038], [8.09, 2.024, -14.91], [2.331, 4.127, -14.914], [4.25, 1.879, -14.752], [0.388, 7.088, -14.433], [6.305, 4.809, -14.238], [3.828, 6.59, -14.217], [6.048, 7.882, -12.415], [2.014, 7.982, -12.034], [7.998, 2.188, -11.575], [4.095, 2.163, -11.487], [4.034, 5.8, -11.266], [7.959, 5.8, -11.179], [2.041, 2.086, -10.008], [6.035, 2.073, -9.987], [1.999, 5.966, -9.822], [6.002, 5.977, -9.774], [2.013, 0.05, -8.532], [6.012, 0.056, -8.514], [2.015, 3.971, -8.464], [6.007, 3.966, -8.43], [8.006, 0.024, -7.107], [4.016, 0.029, -7.103], [8.011, 3.985, -7.053], [4.009, 3.975, -7.046], [4.004, 6.013, -5.675], [3.999, 1.992, -5.638], [0.006, 6.016, -5.674], [0.006, 1.994, -5.644], [6.004, 2.001, -4.245], [6.004, 6.004, -4.245], [2.001, 2.001, -4.245], [2.001, 6.004, -4.245], [6.004, 4.002, -2.83], [6.004, 8.005, -2.83], [2.001, 4.002, -2.83], [2.001, 8.005, -2.83], [0.0, 0.0, -1.415], [0.0, 4.002, -1.415], [4.002, 0.0, -1.415], [4.002, 4.002, -1.415], [0.0, 2.001, 0.0], [0.0, 6.004, 0.0], [4.002, 2.001, 0.0], [4.002, 6.004, 0.0], [2.001, 6.004, 1.415], [2.001, 2.001, 1.415], [6.004, 6.004, 1.415], [6.004, 2.001, 1.415], [2.001, 8.005, 2.83], [2.001, 4.002, 2.83], [6.004, 8.005, 2.83], [6.004, 4.002, 2.83], [4.002, 4.002, 4.245], [4.002, 0.0, 4.245], [8.005, 4.002, 4.245], [8.005, 0.0, 4.245], [3.988, 6.002, 5.665], [3.993, 1.999, 5.646], [0.003, 6.003, 5.658], [0.005, 2.0, 5.633], [6.01, 1.988, 7.028], [1.988, 1.983, 7.065], [6.0, 6.009, 7.064], [1.988, 6.014, 7.105], [6.002, 3.972, 8.436], [6.01, 0.018, 8.447], [1.978, 3.97, 8.491], [1.978, 0.021, 8.502], [4.021, 0.023, 9.844], [4.028, 3.989, 9.858], [7.944, 3.972, 9.895], [7.966, 0.028, 9.905], [4.027, 6.046, 11.196], [7.96, 6.023, 11.314], [4.032, 1.941, 11.415], [7.912, 1.952, 11.449], [2.007, 3.974, 12.157], [5.946, 4.074, 12.587], [0.219, 5.355, 14.337], [5.767, 7.17, 14.405], [3.612, 4.851, 14.518], [7.776, 2.079, 14.84], [1.724, -0.138, 15.002], [4.001, 1.922, 15.154], [6.036, 4.295, 16.162], [1.717, 4.093, 16.533], [7.753, 6.827, 17.136], [3.805, 6.711, 17.032], [1.813, 1.306, 17.736], [5.824, 1.241, 17.748], [7.741, 3.59, 18.838], [3.91, 3.606, 18.918], [1.836, 5.95, 19.49], [5.784, 6.124, 19.637], [7.882, 0.46, 20.332], [3.709, 0.446, 20.242], [1.82, 2.799, 21.46], [5.801, 2.753, 21.428], [7.882, 5.242, 21.995], [3.804, 5.354, 22.107]]}}], "notes_on_the_results": {"notes": ["in cells 1, 2 and 3 the two interfaces together are rich in the semiconductor's anions, as the search could choose among a face's endings and add atoms; a real contact with fewer to draw on could have another barrier", "in all of its cells the two crystals have mixed, so the interface isn't abrupt: the barrier there is that of the mixed layer found, and not of the contact's own crystal and face, and the interface energy includes the heat of that reaction, as far as this thin cell and short search let it go", "the search could add or remove atoms at the chemical potentials given, as if from a reservoir, and the interface energy includes what that gained; had the two crystals been their only source, with pure elements left over, the same cells would give −0.79 J/m², or less if those elements reacted in turn"]}, "run_times": ["structure search with the learned potential PET-MAD, 7 runs (102 to 148 atoms): 346 to 798 s each on 16 vCPUs (AMD EPYC).", "r²SCAN relaxation in our DFT code, 3 runs (102 to 106 atoms): 62 to 94 s each on 16 vCPUs (AMD EPYC, Intel Xeon).", "r²SCAN single point in our DFT code (106 atoms): 549 s on 16 vCPUs (Intel Xeon).", "r²SCAN single point in our DFT code, 2 runs (102 to 105 atoms): 142 to 165 s each on 16 vCPUs (AMD EPYC, Intel Xeon)."]}